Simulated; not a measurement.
{"material": "amorphous N₂₈Ti₂₈Mg₂₃Cu₂₁", "family": "amorphous metals", "design": {"base": "Ti", "second": "N", "second_percent": 28, "third": "Mg", "third_percent": 23, "fourth": "Cu", "fourth_percent": 21}, "nominal_atomic_percent": {"Cu": 21.0, "Mg": 23.0, "N": 28.0, "Ti": 28.0}, "method": "One cell of this glass, which learned potentials quenched from the melt and DFT then relaxed. One cell's values scatter about the glass's. Where there is nitrogen, springs keep its atoms from pairing while a cell is hot, so a real melt might lose that nitrogen as gas. So fast a quench leaves more disorder than a real glass has, and the composition may really crystallise or unmix. VASP then calculated the cells in r²SCAN at one k-point, without spin. A cell counts as relaxed if no force is over 0.15 eV/Å. A learned potential proposes how the ions follow a strain, and directions in which it slides are pinned. That can leave one cell's modulus a fifth too high. The moduli are Voigt's averages, an upper bound. Neighbours are counted within the mean of their solid-angle shells (but within 0.4 Å of the sum of their covalent radii for a pair with N), and their means are over the atoms. The mean bond length averages each kind of bond's median. The formation energy is from the elements' crystals and molecules, whose runs had their own cutoff and k-meshes, with no correction.", "check_against_measurements": {"summary": "Against measurements on amorphous metals, this method's mean error, and its root-mean-square error in a change, were: density 3% high and 9% (31 cases); Young's modulus 9% low and 17% (58 cases, and 2 with no value). Over amorphous materials of all sorts, they were 1% high and 2% for 50 bond lengths, and 1% high and 13% for 53 coordination numbers. No formation energy or thermal conductivity was compared. Magnetisations were compared almost only for alloys rich in Fe, Co and Ni. The spins start parallel, so a dilute alloy can keep a moment here and really be no ferromagnet, as Co₄₅Y₅₅ did, with 0.12 T.", "properties": {"density": {"bar": "missed, with an error in a change of 9%, against a bar of 5.5% and 80% for predicting no change", "least_change_taken_as_resolved": "10%"}, "Young's modulus": {"bar": "missed, with an error in a change of 17% (20% among films), against a bar of 11% and 81% for predicting no change", "least_change_taken_as_resolved": "22%"}}}, "caution": "Some of these results are doubtful; see the notes after them.", "atoms_in_the_cell": {"Cu": 21, "Mg": 23, "N": 27, "Ti": 28}, "density_g_per_cm3": 4.414, "youngs_modulus_gpa": null, "mean_coordination": 9.879, "mean_bond_length_angstrom": 2.638, "formation_energy_ev_per_atom": -0.737, "bulk_modulus_gpa": null, "shear_modulus_gpa": null, "failures": [], "structure_from_the_learned_potential": {"cubic_cell_side_angstrom": 11.109, "positions_angstrom": {"Cu": [[8.255, 4.895, 10.375], [10.764, 8.91, 1.083], [0.786, 9.703, 7.304], [8.362, 0.728, 9.186], [3.584, 10.058, 0.465], [7.304, 9.111, 6.159], [0.154, 0.437, 8.81], [5.003, 8.664, 5.063], [9.271, 1.658, 7.033], [9.463, 10.324, 7.596], [4.529, 8.638, 2.77], [8.823, 10.895, 5.273], [3.252, 10.664, 2.805], [8.491, 9.151, 1.09], [5.016, 9.885, 7.135], [8.537, 7.512, 10.307], [8.065, 2.32, 10.915], [1.309, 10.683, 1.507], [5.537, 10.684, 1.842], [7.4, 11.038, 0.205], [9.649, 9.791, 10.038]], "Mg": [[10.093, 2.789, 9.362], [0.492, 0.866, 5.998], [4.389, 8.673, 9.34], [2.237, 9.604, 4.97], [7.384, 9.087, 3.495], [6.928, 0.568, 6.947], [1.982, 8.067, 1.92], [6.056, 8.529, 0.51], [5.402, 0.488, 9.672], [2.212, 0.986, 10.557], [1.662, 2.616, 8.088], [2.591, 7.873, 7.347], [4.858, 3.612, 4.171], [10.103, 8.76, 5.716], [5.63, 7.17, 6.973], [7.376, 9.17, 8.76], [1.368, 9.302, 10.13], [10.444, 10.326, 3.235], [10.845, 6.508, 0.201], [10.107, 0.665, 0.615], [7.287, 1.425, 2.446], [5.004, 0.211, 4.736], [3.225, 6.655, 4.623]], "N": [[10.248, 6.171, 7.548], [6.61, 5.413, 1.977], [5.244, 4.063, 8.34], [9.825, 5.423, 4.854], [6.597, 4.853, 4.788], [3.741, 3.83, 6.05], [5.806, 1.935, 5.623], [8.043, 4.489, 7.028], [3.599, 1.595, 8.758], [9.827, 5.517, 2.087], [1.054, 7.147, 9.571], [1.155, 4.446, 6.955], [10.898, 4.465, 10.487], [4.213, 5.502, 3.211], [7.962, 6.994, 3.591], [2.468, 4.426, 9.357], [4.646, 7.225, 10.825], [0.281, 2.699, 4.668], [2.538, 5.67, 0.898], [4.082, 6.713, 8.348], [5.064, 4.576, 11.019], [0.741, 3.615, 1.901], [1.557, 5.401, 4.22], [3.045, 2.597, 0.4], [8.065, 2.751, 3.809], [2.945, 2.788, 3.393], [5.604, 2.691, 2.23]], "Ti": [[7.151, 3.474, 8.483], [8.388, 6.037, 8.199], [8.131, 6.522, 1.498], [4.037, 3.307, 9.839], [1.188, 2.01, 2.932], [10.672, 7.818, 8.523], [3.345, 5.02, 7.611], [10.031, 3.849, 0.998], [0.54, 6.178, 5.821], [4.661, 2.516, 7.076], [5.981, 6.327, 3.662], [8.23, 4.684, 3.379], [1.632, 3.992, 0.098], [10.127, 4.176, 6.534], [9.635, 1.96, 4.264], [4.578, 5.988, 1.214], [2.795, 6.386, 10.127], [2.957, 11.103, 7.904], [6.437, 3.819, 0.948], [8.094, 6.026, 5.563], [11.0, 4.466, 3.529], [2.521, 4.679, 2.664], [1.958, 3.684, 5.296], [0.611, 5.243, 8.772], [5.568, 5.842, 9.549], [9.902, 7.058, 3.422], [3.952, 1.909, 1.922], [7.313, 3.166, 5.587]]}}, "structure_relaxed_by_dft": {"cubic_cell_side_angstrom": 11.076, "positions_angstrom": {"Cu": [[8.152, 4.981, 10.333], [10.454, 8.64, 1.175], [1.059, 9.893, 7.658], [8.402, 0.63, 9.27], [3.258, 9.282, 0.877], [7.78, 8.683, 6.392], [0.125, 0.468, 9.143], [5.599, 8.908, 5.016], [9.357, 1.57, 7.181], [9.617, 10.145, 7.65], [4.278, 8.767, 3.1], [9.09, 10.516, 5.351], [2.98, 10.816, 2.718], [8.267, 9.36, 0.856], [5.333, 9.918, 7.141], [8.738, 7.487, 10.282], [7.806, 2.437, 10.784], [1.062, 10.585, 1.29], [5.397, 10.742, 2.108], [6.979, 0.137, 0.299], [9.777, 9.707, 10.03]], "Mg": [[9.963, 2.818, 9.383], [0.873, 0.567, 5.795], [4.324, 8.703, 9.283], [2.842, 9.421, 5.282], [7.614, 9.153, 3.451], [7.083, 0.581, 6.515], [1.487, 8.446, 2.754], [5.897, 8.572, 0.698], [5.693, 0.725, 9.247], [2.602, 0.698, 10.575], [1.608, 2.425, 8.113], [2.331, 7.629, 7.57], [4.801, 3.786, 4.114], [10.902, 8.746, 5.656], [5.499, 7.29, 6.878], [7.374, 9.199, 8.957], [1.289, 9.079, 10.231], [10.298, 10.368, 3.107], [0.171, 6.362, 0.378], [9.855, 0.683, 0.533], [7.378, 1.661, 2.428], [4.704, 0.472, 4.655], [3.092, 6.511, 4.734]], "N": [[10.218, 6.025, 7.65], [6.32, 5.992, 1.651], [5.209, 4.024, 8.21], [9.886, 5.566, 5.02], [6.55, 4.912, 4.516], [3.699, 3.83, 5.928], [5.852, 2.079, 5.322], [7.885, 4.607, 6.863], [3.711, 1.54, 8.719], [9.64, 5.373, 2.155], [1.124, 7.028, 9.528], [1.069, 4.21, 6.92], [10.818, 4.414, 10.483], [4.023, 5.635, 3.172], [7.969, 6.999, 3.508], [2.391, 4.194, 9.26], [4.112, 7.733, 11.074], [0.443, 2.195, 4.455], [2.269, 5.518, 0.864], [4.061, 6.64, 8.368], [4.675, 4.988, 10.789], [0.574, 3.452, 1.935], [1.398, 5.111, 4.265], [3.167, 2.494, 0.377], [8.646, 3.032, 3.665], [3.027, 2.838, 3.262], [5.834, 3.128, 2.224]], "Ti": [[7.174, 3.462, 8.295], [8.266, 6.176, 8.111], [8.154, 6.719, 1.478], [4.051, 3.274, 9.79], [1.328, 1.877, 2.771], [10.642, 7.699, 8.496], [3.296, 4.883, 7.529], [9.893, 3.807, 0.981], [0.598, 5.92, 5.891], [4.75, 2.476, 6.885], [5.878, 6.541, 3.502], [7.687, 4.595, 2.852], [1.587, 3.763, 0.087], [9.876, 4.24, 6.662], [9.662, 1.769, 4.678], [4.238, 6.254, 1.234], [2.888, 6.06, 10.086], [3.276, 0.039, 7.677], [6.195, 4.204, 0.696], [8.002, 6.067, 5.337], [10.583, 4.124, 3.642], [2.355, 4.632, 2.647], [1.915, 3.435, 5.3], [0.631, 5.13, 8.778], [5.578, 5.678, 9.2], [9.947, 6.846, 3.478], [4.222, 2.043, 1.894], [7.333, 3.285, 5.351]]}}, "notes_on_the_results": {"known_limit": "A later test found that the cells of amorphous N₂₈Ti₂₈Mg₂₃Cu₂₁ have partly unmixed. On average, Cu is 39% of the atoms in a cell's richer half and 7% in the other, where a random mix would give about 28% and 14%. The means over the cells may therefore depend on their size, and needn't be a uniform film's. The mean bond length averages each kind of bond's median length, by their numbers. So it isn't a true mean, and can't show a tail of long bonds.", "why_null": "Values of youngs_modulus_gpa, bulk_modulus_gpa and shear_modulus_gpa that aren't known to be sound are left out."}, "run_times": ["melt and quench on the learned potential PET-MAD-S 1.6 (with VASP's single points, to correct its pressure), 6 runs (99 to 101 atoms): 8,061 to 14,189 s each on 4 vCPUs (AMD EPYC).", "r²SCAN relaxation in VASP, 6 runs (99 to 101 atoms): 975 to 8,778 s each on 16 vCPUs (AMD EPYC, Intel Xeon).", "r²SCAN elastic constants in VASP, 5 runs (99 to 101 atoms): 1,653 to 2,976 s each on 16 vCPUs (AMD EPYC, Intel Xeon).", "r²SCAN elastic constants in VASP, with no result: 1,446 s on 16 vCPUs (AMD EPYC)."]}